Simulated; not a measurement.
{"formula": "PdSe", "space_group": "P4_2/mbc", "property": "relaxed structure and ground state", "method": {"name": "AM05", "program": "VASP 6.6.1", "in_general": "The crystal is relaxed with density functional theory in VASP, a plane-wave PAW code, using AM05, a GGA functional, with spin. DFT starts from a learned potential's guess (PET-MAD or PET-OMat) where that lies near the starting structure, and from the starting structure too where the guess goes far. A few collinear magnetic orders are tried wherever a moment survives, and the relaxation keeps the starting symmetry unless such an order lowers it. All this is at 0 K, for perfectly ordered crystals, without zero-point energy, spin–orbit coupling, a Hubbard U or long-range dispersion forces. VASP gives the energies, forces and stresses, and our own optimiser moves the atoms and the cell, with the stress corrected for the finite cutoff."}, "values": {"volume_Å3_per_atom": 19.56, "density_g_per_cm3": 7.87, "formation_energy_eV_per_atom": -0.325, "band_gap_eV": 0.17, "least_direct_gap_eV": 0.29, "magnetic_order": "none"}, "structure": {"cell": {"a": 11.574, "c": 7.007}, "sites": [["Pd", "8g", 0.1134, 0.6134, 0.25], ["Pd", "8h", 0.0459, 0.1297, 0], ["Pd", "8h", 0.2305, 0.3571, 0], ["Se", "8g", 0.4038, 0.9038, 0.25], ["Se", "16i", 0.1103, 0.8233, 0.2235]], "relaxed_in": "AM05", "starting_structure": "a measured one from the Crystallography Open Database", "before_relaxation": {"space_group": "P4_2/mbc", "cell": {"a": 11.565, "c": 6.998}, "sites": [["Pd", "8g", 0.1126, 0.6126, 0.25], ["Pd", "8h", 0.0451, 0.1307, 0], ["Pd", "8h", 0.2318, 0.3578, 0], ["Se", "8g", 0.4033, 0.9033, 0.25], ["Se", "16i", 0.1101, 0.823, 0.2248]]}}, "measured": ["Measured at 153 K: a = 11.565 Å and c = 6.998 Å (Zeitschrift für Kristallographie - New Crystal Structures 216, 485, 2001; COD 8101145). The relaxed volume is 0.3% larger. In the measured cell, the relaxed fractional coordinates put every atom within 0.02 Å of its measured place."], "notes_on_the_results": {"notes": ["Relaxed PdSe: space group P4_2/mbc, 48 atoms in the primitive cell, 19.56 Å³ per atom, 7.87 g/cm³", "Neighbours: Pd1 has 4 Se (2 at 2.43 and 2 at 2.44 Å) [PdSe₄ square, angles 81 to 94°]. Pd2 has 4 Se (2 at 2.45 and 2 at 2.47 Å) and 1 Pd at 3.18 Å [PdSe₄ square, angles 79 to 103°]. Pd3 has 4 Se (2 at 2.40 and 2 at 2.45 Å) [PdSe₄ square, angles 79 to 94°]. Se1 has 4 Pd (2 at 2.40 and 2 at 2.43 Å). Se2 has 4 Pd (1 at 2.44, 2 at 2.45 and 1 at 2.47 Å).", "Formation energy: −0.325 eV per atom, from fcc Pd (space group Fm-3m) and trigonal Se (space group P3_121).", "Magnetism: no moments survive from a start with parallel spins.", "Band gap (AM05): 0.17 eV, indirect, from Γ to a point near k = (0, 0, 0.34). The least direct gap is 0.29 eV, at a point near k = (0, 0, 0.4). Here k is in the reciprocal axes of the conventional cell."]}, "run_times": {"this_calculation": ["The learned potential PET-MAD, first guess at the structure, which DFT may not use (48 atoms): 14 s on 4 vCPUs (AMD EPYC).", "VASP, AM05 single point, 3 runs (48 atoms): from 7.8 min (8 k-points, spin-polarised, light settings) to 13 min (32 k-points) on 32 vCPUs, summing to 30 min.", "The learned potential PET-OMat, finite-difference Hessian to precondition DFT's relaxation (48 atoms): 13 s on 4 vCPUs (Intel Xeon).", "VASP, AM05 relaxation (48 atoms, 12 k-points, 4 steps): 18 min on 32 vCPUs (AMD EPYC).", "VASP, AM05 single point with band energies (48 atoms, 24 k-points, bands at 42 k-points): 36 min on 32 vCPUs (Intel Xeon).", "Together these used 45 vCPU-hours."]}}